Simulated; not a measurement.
{"formula": "Mo2RhIr", "space_group": "Pmm2", "property": "surface energy and work function", "of": {"face": "(0 0 1)", "terminations": ["Ir, with Mo at 0.75 Å beneath it as cut", "Rh, with Mo at 0.73 Å beneath it as cut"]}, "method": {"name": "r²SCAN on a slab", "program": "dft", "known_error": "In our r²SCAN tests, work functions were 0.2 eV too low on average and up to 0.7 (37 faces of 16 crystals), and five elements' mean surface energies within 21% of measurement; compounds' are untested."}, "notes": ["The surface stress is rough: in our test on one face of a metal, it went from 0.8 to 1.9 N/m with the mesh and the thickness.", "The cut breaks 16.5 Mo–Ir (2.78 Å), 16.5 Mo–Rh (2.79 Å) and 16.5 Rh–Ir (2.78 Å) bonds per nm², for the two new faces together.", "The slab's two sides differ, so its energy and stress are their means, and any pair of numbers is in the order of the terminations.", "The slab is bare and stoichiometric. A learned potential (PET-OMat) chose its cut and starting positions, from which r²SCAN relaxed it, with its middle held. A reconstruction may have been missed, and no other thickness was tried.", "The values leave out spin–orbit coupling."], "structure": {"cell": {"a": 2.748, "b": 4.421, "c": 4.81}, "sites": [["Mo", "1a", 0, 0, 0], ["Mo", "1b", 0, 0.5, 0.3425], ["Rh", "1c", 0.5, 0, 0.4944], ["Ir", "1d", 0.5, 0.5, 0.8442]], "relaxed_in": "r²SCAN", "starting_structure": "a calculated one from the Open Quantum Materials Database", "slab": {"atoms": 12, "thickness_A": 14.4, "surface_cell": {"a": 2.75, "b": 4.42, "gamma": 90.0}}}, "values": {"mean_surface_energy_J_per_m2": 2.48, "work_function_eV": [5.07, 4.76], "mean_tensile_surface_stress_averaged_over_directions_N_per_m": 3.1, "outer_atoms_move_out_from_slab_middle_A": [{"Ir": -0.08}, {"Rh": -0.06}]}, "ground_state": {"method": "r²SCAN", "program": "dft", "energy_above_hull_meV_per_atom": 0, "magnetic_order": "none"}, "run_times": {"this_property": ["The learned potential PET-OMat, first guess at the structure, which DFT may not use (4 atoms): 7 s on 4 vCPUs (AMD EPYC).", "The learned potential PET-OMat, screening and relaxations of candidate slabs, 3 runs (at most 112 atoms): from 19 s (1 face) to 1.8 min (12 faces) on 16 vCPUs (AMD EPYC), summing to 2.8 min.", "r²SCAN relaxation in a fixed cell, 3 runs (cell with vacuum, 5 steps): from 26 s (12 atoms, 126 k-points) to 2.4 min (20 atoms, 84 k-points) on 16 vCPUs (Intel Xeon), summing to 3.5 min.", "r²SCAN single point, 3 runs (cell with vacuum): from 33 s (12 atoms, 260 k-points) to 53 s (20 atoms, 180 k-points) on 16 vCPUs (Intel Xeon), summing to 2.2 min.", "r²SCAN single point, 3 runs (4 atoms): from 35 s (3,640 k-points) to 52 s (3,600 k-points) on 4 vCPUs (Intel Xeon), summing to 2.1 min.", "Together these used 2.4 vCPU-hours.", "These runs were for 3 cuts of its faces together."]}}